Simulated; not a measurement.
{"formula": "Ba6TeSe5", "space_group": "C2/m", "property": "relaxed structure and formation energy", "method": {"name": "r²SCAN+rVV10", "program": "dft", "known_error": "On compounds with a large volume per atom in our tests, it missed measured formation enthalpies by 0.06 eV per atom and volumes by 1.7% on average. Its competing phases and elements may have used one too. Put on one zero, their energies agreed within 0.13 meV per atom in nine of ten, but about one magnetic run in fifty ended in another state."}, "notes": ["A learned potential took the relaxation's first steps, and DFT finished it. No distortion of lower symmetry was looked for, except any that an order of spins or orbitals brings, so the crystal may be unstable against one.", "The values with spin–orbit coupling rest on a further run, with no atom moved. All the others leave it out.", "The hull is built from a list of measured and predicted phases of these elements, in the same method. Most of those were relaxed by a learned potential and then loosely by DFT, which in a few left the potential's cell as it was.", "A label such as Ba1 counts that element's sites, in the structure's order.", "The formation energy is relative to bcc Ba, trigonal Te and trigonal Se.", "Our list of phases has no other structure of this formula, so none was compared.", "The gap in r²SCAN+rVV10 is typically 20 to 30% too narrow, by our tests.", "With spin–orbit coupling a gap in r²SCAN+rVV10 is usually too narrow, so it needn't be nearer the real one than the gap without."], "values": {"formation_energy_eV_per_atom": -2.337, "energy_above_hull_meV_per_atom": 11, "cohesive_energy_eV_per_atom": 4.78, "band_gap_eV": 2.18, "gap_is_direct": false, "least_direct_gap_eV": 2.4, "density_g_per_cm3": 5.0, "volume_Å3_per_atom": 37.23, "magnetic_order": "none", "formation_energy_with_spin_orbit_eV_per_atom": -2.336, "band_gap_with_spin_orbit_eV": 2.02, "least_direct_gap_with_spin_orbit_eV": 2.22, "dimensions_of_bonding": 3, "is_polar": false, "nearest_neighbours_Å": {"Ba–Se": 3.25, "Ba–Te": 3.42}, "neighbours": {"Ba1": "5 Se (1 at 3.25, 2 at 3.33 and 2 at 3.34 Å) and 1 Te at 3.43 Å [BaSe₅Te octahedron]", "Ba2": "5 Se at 3.27 to 3.36 Å and 1 Te at 3.42 Å [BaSe₅Te octahedron]", "Te": "6 Ba (4 at 3.42 and 2 at 3.43 Å)", "Se1": "6 Ba (2 at 3.25 and 4 at 3.35 Å)", "Se2": "6 Ba (2 at 3.32, 2 at 3.33 and 2 at 3.34 Å)", "Se3": "6 Ba (2 at 3.27, 2 at 3.33 and 2 at 3.36 Å)"}, "lowest_mixture_of_other_formulas": [{"formula": "BaSe", "space_group": "Fm-3m", "share_of_atoms": 0.833, "formation_energy_eV_per_atom": -2.395, "structure_is_from": "the Materials Project"}, {"formula": "BaTe", "space_group": "Fm-3m", "share_of_atoms": 0.167, "formation_energy_eV_per_atom": -2.114, "structure_is_from": "the Materials Project"}], "energy_above_that_mixture_meV_per_atom": 11}, "structure": {"cell": {"a": 8.182, "b": 14.168, "c": 8.178, "beta": 109.5}, "sites": [["Ba", "4i", 0.2577, 0, 0.7442], ["Ba", "8j", 0.2435, 0.3284, 0.7458], ["Te", "2a", 0, 0, 0], ["Se", "2d", 0, 0.5, 0.5], ["Se", "4g", 0, 0.3331, 0], ["Se", "4h", 0, 0.1647, 0.5]], "relaxed_in": "r²SCAN+rVV10", "before_relaxation": {"source": "a calculated one from the Alexandria database", "space_group": "C2/m", "cell": {"a": 8.276, "b": 14.323, "c": 8.268, "beta": 109.52}, "sites": [["Ba", "4i", 0.2574, 0, 0.7444], ["Ba", "8j", 0.2437, 0.3286, 0.7461], ["Te", "2a", 0, 0, 0], ["Se", "2d", 0, 0.5, 0.5], ["Se", "4g", 0, 0.3331, 0], ["Se", "4h", 0, 0.165, 0.5]]}}, "notes_on_the_results": {"notes": ["Through its 1 Te and 5 Se, each Ba shares edges with 12 Ba, and corners with 6 Ba (Ba–Se/Te–Ba 177 to 180°).", "The relaxed crystal is itself among the listed phases, one from Alexandria.", "No moments survive from a start with parallel spins.", "The band gap is indirect, from Γ to the zone-boundary point k = (0.5, 0.5, −0.5). The least direct gap lies at the zone-boundary point k = (0.5, 0.5, −0.5). Here k is in the reciprocal axes of the conventional cell."]}, "run_times": {"relaxation_and_ground_state": ["The learned potential PET-MAD, first guess at the structure, which DFT may not use (12 atoms): 10 s on 4 vCPUs (AMD EPYC).", "r²SCAN+rVV10 single point, 2 runs (12 atoms): 11 s (20 k-points) and 22 s (3×3×3 k-mesh, spin-polarised) on 4 vCPUs (AMD EPYC).", "r²SCAN+rVV10 relaxation, 2 runs (12 atoms): 8 s (3×3×3 k-mesh, 5 steps) and 14 s (100 k-points, 2 steps) on 16 vCPUs (AMD EPYC).", "r²SCAN+rVV10 single point with band energies, 2 runs (12 atoms, 3×3×3 k-mesh): 11 s (bands at 47 k-points) and 13 s (bands at 75 k-points) on 16 vCPUs (AMD EPYC).", "r²SCAN+rVV10 single point with band energies (12 atoms, 3×3×3 k-mesh, bands at 17 k-points): 17 s on 4 vCPUs (AMD EPYC).", "r²SCAN+rVV10+SOC single point with band energies, 2 runs (12 atoms, 20 k-points): 19 s (bands at 11 k-points) and 26 s (with a search for the band edges over many further k-points) on 16 vCPUs (AMD EPYC).", "Together these used 28 vCPU-minutes."]}}